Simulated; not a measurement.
{"series": "the O 1s line of O that is bonded to two Si and one Al at an interface, from that of the amorphous Al₂O₃ there, by the stack", "what_changes": "the stack, and the atom's own place and strain", "about": "These values are gathered from the members' own records, and the series may have further members that aren't given here. A pair of members is compared in the methods that have both. The methods disagree on it if two put it in opposite orders, each by more than any stated margin, and it's otherwise too close to tell if one is within that margin. Signs are counted likewise. A percentage is null where the mean size is within the margin. Agreement between methods doesn't show that they're right.", "quantities": [{"quantity": "its shift, in eV", "methods_and_checks": [{"for": ["O107 in a stack of Al₂O₃ on Si(001), 0.2 Å into the amorphous Al₂O₃ from interface 1"], "about": "XPS binding energies by ΔSCF in VASP 6.6.1, with plane waves to 420 eV and PAW potentials, in the screened hybrid HSE06, the meta-GGA r²SCAN and the GGA PBEsol, each self-consistent. A binding energy is the total energy with one core electron taken from one atom, less the ground state's, with the atoms held. The valence electrons relax about the hole. The hole is spherical and has no spin, and the other core electrons are frozen, so there are no multiplets, spin–orbit splittings, satellites or widths. The structures were relaxed beforehand in our DFT code's HSE06. The runs have the one k-point (¼, ¼, ¼). The electron leaves the cell, and the hole's periodic images are removed by this study's own solution of Komsa and Pasquarello's model, with the layers' calculated optical permittivities. That leaves a lone hole at its nearest interface, with the thick layer on each side going on for ever, and with any layer of under 8.5 Å between them as it is. No layer has free carriers. Each binding energy is calculated as a difference from the same line in a gas, and put on an absolute scale by the measured O 1s at 539.9 eV in H₂O (as given in Huang, J. Chem. Theory Comput., 20, 7990, 2024). A shift uses no measured value. The valence edge of Si is its bulk's, at the layer's middle in the clean stack, in each functional's own bands, and a crystal's includes spin–orbit coupling. Its distance from this cell's last filled level is our DFT code's, with r²SCAN's for PBEsol. A measurement from the Fermi level is higher by that level's height over the edge. Against measurements, this study's HSE06 values (r²SCAN's at metals) were off on average by 0.32 eV (28.4%) in 55 shifts of atoms at interfaces or defects (with the right sign in 50 of the 51 of 0.3 eV or more), 0.33 eV (12.1%) in 16 shifts between layers (with the right sign in 16 of the 16 of 0.3 eV or more) and 0.42 eV (42% of a typical shift of 1 eV) in 38 lines counted from another element's or from a metal's Fermi level. Our marks are 25% with nine right signs in ten for each of the first two groups, and 0.5 eV for the third. By those, the first misses. Without GeO₂'s values, whose miss led us to change Ge's PAW file, the first group was 0.29 eV (26.6%) off, and the first misses. 49 more measured values have no calculated one. A measured peak's assignment to a bonding is itself often inferred, and some were measured on another shell, as Ga's and Ge's 3d. Of the shifts in the first two groups, O's 12 were 0.50 eV (32.1%) off. As a test of the frozen core, HSE06's shifts between gas molecules were set against all-electron ΔSCF in PySCF: O 1s was, on average over 15 shifts, 0.02 eV (1%) off. Each value is one atom's, in one small model, and atoms of one bonding differ by a few tenths of an eV in a glass. The core is frozen but for the hole."}, {"for": ["O195 in a stack of amorphous Al₂O₃ on amorphous Si₃N₄, 0.7 Å into the amorphous Si₃N₄ from interface 1"], "about": "XPS binding energies by ΔSCF in VASP 6.6.1, with plane waves to 420 eV and PAW potentials, in the screened hybrid HSE06, the meta-GGA r²SCAN and the GGA PBEsol, each self-consistent. A binding energy is the total energy with one core electron taken from one atom, less the ground state's, with the atoms held. The valence electrons relax about the hole. The hole is spherical and has no spin, and the other core electrons are frozen, so there are no multiplets, spin–orbit splittings, satellites or widths. The structures were relaxed beforehand in our DFT code's HSE06. The runs have the one k-point (¼, ¼, ¼). The electron leaves the cell, and the hole's periodic images are removed by this study's own solution of Komsa and Pasquarello's model, with the layers' calculated optical permittivities. That leaves a lone hole at its nearest interface, with the thick layer on each side going on for ever, and with any layer of under 8.5 Å between them as it is. No layer has free carriers. Each binding energy is calculated as a difference from the same line in a gas, and put on an absolute scale by the measured O 1s at 539.9 eV in H₂O (as given in Huang, J. Chem. Theory Comput., 20, 7990, 2024). A shift uses no measured value. The valence edge of amorphous Si₃N₄ is its bulk's, at the layer's middle in the clean stack, in each functional's own bands, and a crystal's includes spin–orbit coupling. Its distance from this cell's last filled level is our DFT code's, with r²SCAN's for PBEsol. A measurement from the Fermi level is higher by that level's height over the edge. Against measurements, this study's HSE06 values (r²SCAN's at metals) were off on average by 0.32 eV (28.4%) in 55 shifts of atoms at interfaces or defects (with the right sign in 50 of the 51 of 0.3 eV or more), 0.33 eV (12.1%) in 16 shifts between layers (with the right sign in 16 of the 16 of 0.3 eV or more) and 0.42 eV (42% of a typical shift of 1 eV) in 38 lines counted from another element's or from a metal's Fermi level. Our marks are 25% with nine right signs in ten for each of the first two groups, and 0.5 eV for the third. By those, the first misses. Without GeO₂'s values, whose miss led us to change Ge's PAW file, the first group was 0.29 eV (26.6%) off, and the first misses. 49 more measured values have no calculated one. A measured peak's assignment to a bonding is itself often inferred, and some were measured on another shell, as Ga's and Ge's 3d. Of the shifts in the first two groups, O's 12 were 0.50 eV (32.1%) off. As a test of the frozen core, HSE06's shifts between gas molecules were set against all-electron ΔSCF in PySCF: O 1s was, on average over 15 shifts, 0.02 eV (1%) off. Each value is one atom's, in one small model, and atoms of one bonding differ by a few tenths of an eV in a glass. The core is frozen but for the hole."}], "members": [{"member": "O107 in a stack of Al₂O₃ on Si(001), 0.2 Å into the amorphous Al₂O₃ from interface 1", "note": "The disorder of so small a cell leaves a built-in field of about 0.7 V/nm in the film, in HSE06, which shifts its levels with depth.", "HSE06": 0.73, "r²SCAN": 0.7, "PBEsol": 0.63}, {"member": "O195 in a stack of amorphous Al₂O₃ on amorphous Si₃N₄, 0.7 Å into the amorphous Si₃N₄ from interface 1", "note": "Its offsets depend much on the model, and shouldn't be taken for a real stack's. It puts Al₂O₃'s conduction edge over 1 eV under Si₃N₄'s, where this study's stacks of each on Si imply about 0.3 eV."}]}]}